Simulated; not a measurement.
{"step": "HBr* → Br* + H*", "covered_by": "Br*, 12 in the cell, or 8.8 a nm²", "face": "C54-TiSi₂(111)", "about": "Part of a network of reactions for the thermal atomic layer deposition of TiSi2 on itself. The slab was cut from the crystal at rev-vdW-DF2's lattice (a = 4.805, b = 8.267, c = 8.541 Å), and is 6.9 Å thick, with its lowest 42% of atoms held and Si outermost. In rev-vdW-DF2 it had the lowest surface energy of 26 endings of 9 low-index faces that aren't polar, each in its smallest cell, at chemical potentials midway between those of the film's equilibria with its two neighbouring solids. In rev-vdW-DF2's tests of this slab with Cl, CO and an adatom, a finer k-mesh than the energies' moved an energy of adsorption by up to 0.01 eV (1.1%), a wider cell (where the site was the same) by 0.006 eV (0.5%), and more held layers by 0.04 eV (3.5%), where the percentages are of those energies' mean size. The film is taken to be this form of the crystal, though it may grow in another, or be amorphous.", "method": "Plane-wave PAW DFT in our DFT code. rev-vdW-DF2 made the structures and vibrations, from starts that learned potentials proposed, and r²SCAN+rVV10, optB88-vdW and RPBE are single points on those structures. optB88-vdW is close kin to rev-vdW-DF2, so their agreement shows little. RPBE has no dispersion, so it binds large fragments too weakly, to the slab and to each other. A star marks what is adsorbed. Energies are electronic, with no zero-point energy unless they say so. PET-MAD ran with D3 dispersion. The slab is Ti24Si48, with its lowest 30 atoms held, in a cell of 1.36 nm² by 25 Å, with a dipole correction. Its k-mesh is 2×2 shifted for structures and 3×3 for energies, which are extrapolated from a Gaussian smearing of 0.2 eV. Each energy had a search for lower electronic states. rev-vdW-DF2's also tested for a magnet, and the other methods have spin only where it found one. In a bond or a structure the slab's atoms are marked (s) and the layer's (l), and z is from the slab's highest atom under the layer alone. Atoms count as bonded within 1.22 times the sum of their covalent radii plus 0.1 Å, and hollows of different stacking aren't told apart. Wavenumbers are with the slab held still, so by the reduced mass the stretch of a bond to one of its atoms is too low, by up to about half where that atom is much the lighter. The layer is held still too, so the stretch of a heavy atom's bond to one of its light atoms can be several times too low. The layer's copies are spectators, and whatever the equation names is added to them. Every structure has that same count, which stay whole on the slab but are arranged anew, and its energy is taken against the layer alone, as its own search arranged it, which needn't be the lowest way. What is added can squeeze the spectators into the rest of a small cell, which can cost more than on a wide face at this coverage. Only a metal atom that is added, bare or in a complex, may bond to spectators, and not if one of its ligands is their like. Any other bond to one counts as another species, and so as another step. Whether such a layer would form, or last at a process's temperature, isn't tested here. Each reactant and product is at its lowest found, in a cell of its own with the whole layer.", "the_layer_alone_in_rev-vdW-DF2": {"copies_by_their_bonds": {"Br to 1 Si and 1 Ti": 5, "Br to 1 Si": 4, "Br to 1 Si and 2 Ti": 2, "Br to 2 Si and 1 Ti": 1}, "it_rebuilds_the_face": "It moves atoms of the slab by up to about 1.8 Å."}, "search": "The learned potential PET-MAD began 18 scans and 40 guesses with the bonds half made, tried tops in 112 further arrangements of the spectators, and refined the lowest. DFT tried 3 of its lowest paths, and a lower one may exist. Moves between sites, of the spectators too, are taken to be faster than the step.", "known_errors": ["Against 15 barriers of small molecules on Ru, Rh, Ir and NiAl, derived from measurements (three are those of functionals that match molecular beams, one of them RPBE), the mean absolute error was 0.41 eV (46% of the mean size) in rev-vdW-DF2, 0.50 (55%) in r²SCAN+rVV10, 0.35 (39%) in optB88-vdW and 0.16 (18%) in RPBE. On average rev-vdW-DF2 put the 7 from the gas 0.56 eV (77%) too low, the 5 splittings on the surface 0.29 eV (31%) too low and the 3 recombinations 0.28 eV (22%) too high. In rev-vdW-DF2, 29 differences between them of over 0.2 eV (0.87 on average) were 58% off, and 86% had the right sign. So rev-vdW-DF2 missed our pass mark (0.2 eV and 25%, with differences under 50% off and 85% right in sign). RPBE met it. Trends between faces are barely tested. No measured case had a halogen, a precursor or a large ligand, or was on Mo or a silicide.", "That check is of clean faces. Among spectators only two values were checked, water's binding among O on Ru and CO's barrier to burning among O on Rh (with 0.44 of a layer, against the measured 0.5), and the mean absolute error was 0.18 eV (20% of the mean size) in rev-vdW-DF2, 0.33 (37%) in r²SCAN+rVV10, 0.18 (21%) in optB88-vdW and 0.27 (30%) in RPBE. These are too few for a pass.", "A lower arrangement may exist. A fragment that is no step's reactant has seldom had such a start.", "Of 161 random states and tops on covered faces, a search twice as long from another seed found one lower by over 0.1 eV for 29 (18%), by 1.12 eV at most, and only a higher one for 25. It found one for 1 of the 2 that had none.", "In 14 random cases with no spin in the narrower cells, VASP's r²SCAN+rVV10 gave the saddles' heights over their two ends within 0.008 eV of this program's on average (1.0% of their mean size), and 0.04 eV at worst."], "outcome": "The top is a saddle that was converged on DFT's forces, with a negative curvature along its mode. DFT relaxations from its two sides gave the structures before and after it. Those could stop at 0.05 eV/Å, so either may be a shelf and no true minimum.", "top_above_the_reactants_eV": {"covered": {"rev-vdW-DF2": 0.88, "r²SCAN+rVV10": 1.13, "optB88-vdW": 0.95, "RPBE": 1.25, "range": "0.37 eV, 35% of their mean size (0.25 eV without RPBE)"}, "clean": {"rev-vdW-DF2": 0.0, "r²SCAN+rVV10": 0.0, "optB88-vdW": 0.01, "RPBE": 0.06}}, "top_above_the_free_molecule_eV": {"covered": {"r²SCAN+rVV10": 0.88, "optB88-vdW": 0.65, "RPBE": 1.32, "signs": "agree"}, "clean": {"rev-vdW-DF2": -0.26, "r²SCAN+rVV10": -0.26, "optB88-vdW": -0.29, "RPBE": 0.1}}, "top_above_the_products_eV": {"covered": {"rev-vdW-DF2": 2.07, "r²SCAN+rVV10": 2.22, "optB88-vdW": 2.03, "RPBE": 1.5, "range": "0.72 eV, 37% of their mean size (0.19 eV without RPBE)"}, "clean": {"rev-vdW-DF2": 1.18, "r²SCAN+rVV10": 1.26, "optB88-vdW": 1.18, "RPBE": 1.05}}, "reaction_energy_eV": {"covered": {"r²SCAN+rVV10": -1.09, "optB88-vdW": -1.08, "RPBE": -0.25, "signs": "agree"}, "clean": {"rev-vdW-DF2": -1.18, "r²SCAN+rVV10": -1.27, "optB88-vdW": -1.17, "RPBE": -0.99}}, "rise_of_the_top_from_the_clean_face_eV": {"r²SCAN+rVV10": 1.14, "optB88-vdW": 0.94, "RPBE": 1.22, "signs": "agree"}, "rates": {"about": "By transition-state theory, at kT/h over the highest in free energy of the top and the two sides, with no tunnelling, diffusion or count of equivalent paths. Where two fragments meet, a constant is per site, and is to be multiplied by both coverages. The adsorbate's atoms vibrate harmonically on a rigid slab, with imaginary modes and those under 50 cm⁻¹ raised to that, which understates the entropy of what is loosely bound. They leave out the layer's own vibrations and the entropy of its arrangements.", "°C": [200, 300, 400], "forward": {"rev-vdW-DF2_zero_point_change_to_the_top_eV": -0.08, "rev-vdW-DF2_prefactor_over_the_top_at_300_°C_per_s": "2.2e+12", "log10_rate_constant_per_s": {"rev-vdW-DF2": [3.7, 5.2, 6.3], "r²SCAN+rVV10": [1.1, 3.0, 4.4], "optB88-vdW": [3.0, 4.6, 5.8], "RPBE": [-0.2, 2.0, 3.6], "range": [3.9, 3.2, 2.7], "range_without_RPBE": [2.6, 2.2, 1.9]}}, "backward": {"rev-vdW-DF2_zero_point_change_to_the_top_eV": -0.12, "rev-vdW-DF2_prefactor_over_the_top_at_300_°C_per_s": "8.0e+13", "log10_rate_constant_per_s": {"rev-vdW-DF2": [-7.0, -3.3, -0.6], "r²SCAN+rVV10": [-8.6, -4.6, -1.8], "optB88-vdW": [-6.6, -2.9, -0.3], "RPBE": [-1.0, 1.7, 3.6], "range": [7.6, 6.3, 5.4], "range_without_RPBE": [2.0, 1.7, 1.5]}}, "from_the_gas": {"about": "Of an ideal gas that is trapped at every collision, and then either leaves or takes this step, on 15 sites a nm². It assumes a free way to where the path begins, which may be a ready hole in the layer, so the real chance may be orders of magnitude lower.", "collisions_per_site_and_s_at_10_Pa": [9000.0, 8200.0, 7500.0], "log10_chance_per_collision_if_the_way_in_is_free": {"rev-vdW-DF2": [-8.5, -7.2, -6.4], "r²SCAN+rVV10": [-11.1, -9.4, -8.2], "optB88-vdW": [-8.6, -7.4, -6.5], "RPBE": [-15.7, -13.3, -11.5], "range": [7.2, 6.1, 5.1], "range_without_RPBE": [2.6, 2.2, 1.8]}}}, "in_rev-vdW-DF2": {"apart": {"HBr*": "it lies clear of the slab", "Br*": "Br to 1 Si and 2 Ti", "H*": "H to 1 Si and 1 Ti"}, "along_the_path": {"before": {"eV_against_the_top_on_the_structures_mesh": -0.37, "parting_Br1–H2_Å": 1.45, "bonded": "no bond to the slab"}, "top": {"eV_against_the_top_on_the_structures_mesh": 0.0, "parting_Br1–H2_Å": 1.8, "bonded": "H to 1 Si"}, "after": {"eV_against_the_top_on_the_structures_mesh": -1.06, "parting_Br1–H2_Å": 2.65, "bonded": "Br to 1 Si; H to 1 Si and 1 Ti"}}, "at_the_top": {"bonds_to_the_slab_Å": {"H2–Si(s)": [1.71]}, "own_bonds_Å": {"Br1–H2": 1.8}, "bader_charge_e": -0.51, "bader_charges_e": {"Br1": -0.35, "H2": -0.16}, "work_function_eV": {"the_layer_alone": 5.2, "with_it": 5.41}, "wavenumbers_cm-1": "800i 42 51 114 450 1112", "to_the_nearest_spectators_Å": ["Br1–Br(l) 3.75", "Br1–Br(l) 3.78", "Br1–Br(l) 3.79"], "structure_Å": "Br1 0.00 0.00 2.15; H2 0.27 0.53 0.45; Si(s) -0.41 -0.52 -0.70; Br(l) -0.86 -3.51 1.16; Br(l) -3.38 0.85 0.68; Br(l) 2.11 -2.43 0.15"}}, "notes": ["On the clean face, the saddle's mode hardly changes the reacting Br–H distance, so it's mainly another motion, such as a turn, a slide or an approach to the slab."], "doubts": ["Some of these results are doubtful; see the notes after them."], "notes_on_the_results": {"doubts": ["HBr*, with the layer, moves an atom of the slab by about 1.74 Å, so it doesn't simply lie on the face as that was cut.", "In rev-vdW-DF2 1 of 5 starts of HBr* didn't stay as they were. The lowest of those moved an atom of the surface by 2.6 Å, 0.31 eV below the given state, which may be short-lived.", "Br*, with the layer, moves an atom of the slab by about 2.04 Å, so it doesn't simply lie on the face as that was cut.", "H*, with the layer, moves an atom of the slab by about 2.14 Å, so it doesn't simply lie on the face as that was cut.", "The top, with the layer, moves an atom of the slab by about 1.99 Å, so it doesn't simply lie on the face as that was cut.", "The layer itself may not last. In rev-vdW-DF2 a structure of it in which one of the slab's atoms left its site lay 0.65 eV lower, and was set aside."]}, "run_times": ["a search for a fragment's layers with the learned potential PET-MAD (96 atoms): 2,700 s on 16 vCPUs (AMD EPYC).", "anneals by molecular dynamics, and relaxations with a learned potential, and not DFT (84 atoms): 110 s on one shared H100.", "relaxations with a learned potential, and not DFT (84 atoms): 3 s on one shared H100.", "rev-vdW-DF2 relaxation of a slab in our DFT code, 5 runs (84 atoms): 79 to 127 s each on 16 vCPUs (AMD EPYC, Intel Xeon).", "rev-vdW-DF2 single point on a slab in our DFT code, with a search for lower electronic states, 4 runs (84 to 86 atoms): 20 to 773 s each on 16 vCPUs (AMD EPYC, Intel Xeon).", "a search for a fragment's poses with the learned potential PET-MAD (74 atoms): 163 s on 16 vCPUs (AMD EPYC).", "a search for a step's saddles with the learned potential PET-MAD, 2 runs (74 to 86 atoms): 993 to 1,721 s each on 16 vCPUs (AMD EPYC).", "a search for a fragment's poses among spectators with the learned potential PET-MAD (86 atoms): 387 s on 16 vCPUs (AMD EPYC).", "rev-vdW-DF2 search for a saddle and its ends in our DFT code, with the learned potential PET-MAD choosing the steps (86 atoms): 1,258 s on 16 vCPUs (Intel Xeon).", "r²SCAN+rVV10 single point on a slab in our DFT code, with a search for lower electronic states, 2 runs (84 to 86 atoms): 221 to 312 s each on 16 vCPUs (Intel Xeon).", "optB88-vdW single point on a slab in our DFT code, with a search for lower electronic states, 2 runs (84 to 86 atoms): 49 to 135 s each on 16 vCPUs (AMD EPYC, Intel Xeon).", "RPBE single point on a slab in our DFT code, with a search for lower electronic states, 2 runs (84 to 86 atoms): 31 to 41 s each on 16 vCPUs (AMD EPYC).", "rev-vdW-DF2 force constants of an adsorbate by finite differences in our DFT code (86 atoms): 164 s on 16 vCPUs (AMD EPYC)."]}